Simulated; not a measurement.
{"material": "Ti₃Sb on 4H-SiC(000-1)", "family": "contacts to silicon carbide", "design": {"semiconductor": "4H-SiC", "face": "(000-1)", "contact": "Ti3Sb"}, "name": "Ti₃Sb on 4H-SiC(000-1)", "semiconductor": "4H-SiC", "semiconductor_face": "(000-1)", "contact": "Ti3Sb", "contact_structure": "relaxed from COD 1531827", "contact_space_group": "Pm-3n", "spin": "none, so any magnetic order is left out", "terminating_element": null, "segregated_element": null, "method": "Periodic cells of alternating semiconductor and contact, each with two interfaces and its own orientation of the contact, which takes the strain. The learned potential PET-MAD chose each cell's endings and arrangement. Our DFT code then relaxed all but the semiconductor's middle in r²SCAN (PAW, 480 eV). A barrier joins r²SCAN's Fermi level to the bulk's HSE06 band edges through the electrostatic potential in that middle, with spin–orbit coupling in the valence edge. It is the named face's, and the interface energy is the mean of that face's and the opposite one's. The interface energy is against the bulk semiconductor and the strained contact, whose strain energy is the learned potential's, at the chemical potentials given, which are in the middle of any range that is left free, and against the pure element for any added atoms. That with no reservoir has each cell at the potentials that favour it least, of those that the two crystals allow. A relaxation has settled once its forces are under 0.12 eV/Å and the next step promises under 0.03 eV, or once they are under 0.35 eV/Å and two steps have gained under 0.03 eV.", "check_against_measurements": {"summary": "This method failed its comparison with measurements on such contacts. Against 8 published barriers of cleanly laid or reacted contacts on bare 6H-SiC, it was 0.39 eV off (root mean square), and 0.18 eV too high on average. Seven more, on oxygen-covered 3C-SiC, were 0.71 eV too low. Over all 15, the difference between two contacts was 0.51 eV off, which is worse than the 0.41 eV of predicting none, and had the right sign in only 12 of 23 pairs that differ by 0.2 eV or more. Most compounds, and interface energies, are unchecked. The calculated gaps are 0.11 to 0.14 eV under the measured ones in Hara's thesis (Kyoto University). So these values are this method's, and aren't known to be a real contact's.", "properties": {}}, "notes": ["with one cell, the barrier is that of the arrangement found, and another search could give a different one", "on this polar face the barrier is rough, as the potential's slope in the semiconductor's middle is followed in a straight line to the face", "every interface is clean and at 0 K; the search lets the outer 3 to 4 Å of each crystal mix, which for a reactive metal can take up most or all of the contact, as that may be only 11 Å thick", "the search is short and can miss the lowest arrangement, and the barriers have no image lowering or band bending", "the k-mesh is shifted to leave out the zone's centre, so states at a band's very edge aren't sampled; a negative barrier means that the Fermi level lies in the band, and its size is rough", "VASP supplied the band edges' small steps from the k-mesh to the true extrema, and the spin–orbit shift", "the search could add or remove outer atoms, so the element that meets the contact needn't be the one that usually ends this face"], "electron_barrier_eV": 0.91, "hole_barrier_eV": 2.23, "hse06_band_gap_eV": 3.14, "interface_energy_J_per_m2": 0.93, "interface_energy_with_no_reservoir_J_per_m2": 1.15, "values_are": "means over the cells", "cells_without_a_result": 0, "barrier_standard_error_eV": 0.27, "barrier_standard_error_is": "from the 0.27 eV by which such a contact's cells usually scatter", "chemical_potentials_against_the_elements_eV": {"Si": -0.36, "C": -0.36, "Ti": -0.29, "Sb": -0.87}, "cells": [{"contact_face": "(210)", "contact_strains_percent": [5.8, 2.4], "area_angstrom2": 65.5, "formula": "C73Sb11Si72Ti38", "electron_barrier_eV": 0.91, "hole_barrier_eV": 2.23, "interface_energy_J_per_m2": 0.93, "rough_electron_barrier_at_the_opposite_face_eV": 0.96, "k_mesh": [6, 2, 1], "largest_force_eV_per_angstrom": 0.093, "relaxation_settled": true, "thickest_mixed_layer_angstrom": 0.2, "contact_atoms": 49, "contact_atoms_over_3.6_angstrom_from_the_semiconductors": 30, "structure_from_the_learned_potential": {"lattice_angstrom": [[4.614, 2.664, 0.0], [-6.152, 10.655, 0.0], [-0.392, 3.891, 36.268]], "species": ["Ti", "Ti", "Ti", "Ti", "Sb", "Ti", "Ti", "Sb", "Sb", "Ti", "Ti", "Ti", "Ti", "C", "Ti", "Ti", "Ti", "Si", "Si", "Si", "Si", "Si", "Si", "Si", "Si", "C", "C", "C", "C", "C", "C", "C", "C", "Si", "Si", "Si", "Si", "Si", "Si", "Si", "Si", "C", "C", "C", "C", "C", "C", "C", "C", "Si", "Si", "Si", "Si", "Si", "Si", "Si", "Si", "C", "C", "C", "C", "C", "C", "C", "C", "Si", "Si", "Si", "Si", "Si", "Si", "Si", "Si", "C", "C", "C", "C", "C", "C", "C", "C", "Si", "Si", "Si", "Si", "Si", "Si", "Si", "Si", "C", "C", "C", "C", "C", "C", "C", "C", "Si", "Si", "Si", "Si", "Si", "Si", "Si", "Si", "C", "C", "C", "C", "C", "C", "C", "C", "Si", "Si", "Si", "Si", "Si", "Si", "Si", "Si", "C", "C", "C", "C", "C", "C", "C", "C", "Si", "Si", "Si", "Si", "Si", "Si", "Si", "Si", "C", "C", "C", "C", "C", "C", "C", "C", "Si", "Si", "Si", "Si", "Si", "Si", "Si", "Si", "C", "C", "C", "C", "C", "C", "C", "C", "Ti", "Ti", "Ti", "Ti", "Ti", "Ti", "Ti", "Sb", "Sb", "Ti", "Ti", "Sb", "Ti", "Ti", "Ti", "Ti", "Sb", "Ti", "Ti", "Ti", "Sb", "Ti", "Ti", "Ti", "Sb", "Ti", "Ti", "Ti", "Sb", "Ti", "Ti", "Ti", "Sb"], "cartesian_positions_angstrom": [[-2.688, 12.43, -15.263], [-0.13, 5.51, -15.144], [2.216, 6.727, -15.037], [-2.704, 7.569, -14.914], [-4.385, 10.073, -14.846], [-0.075, 1.826, -14.731], [-1.329, 10.202, -14.345], [1.798, 3.853, -14.237], [-1.728, 5.837, -12.976], [-0.042, 8.307, -12.854], [-3.11, 8.85, -12.413], [1.678, 1.081, -12.446], [-1.553, 11.968, -12.386], [-0.294, 10.332, -12.359], [1.497, 6.026, -12.271], [-0.056, 3.584, -12.235], [3.259, 3.655, -12.1], [-0.07, 10.553, -10.467], [-1.506, 7.936, -10.452], [-3.09, 10.677, -10.444], [1.491, 7.989, -10.384], [1.563, 2.687, -10.351], [-0.032, 5.332, -10.325], [-6.073, 10.696, -10.298], [-1.536, 2.717, -10.274], [-3.104, 8.843, -9.91], [-1.525, 11.535, -9.818], [-4.558, 11.577, -9.734], [3.11, 3.58, -9.742], [1.513, 6.229, -9.736], [-0.033, 8.857, -9.734], [-1.578, 6.202, -9.742], [0.022, 3.566, -9.72], [-3.086, 8.865, -7.946], [-1.534, 11.541, -7.897], [-0.013, 8.871, -7.859], [-1.554, 6.216, -7.86], [-4.589, 11.556, -7.849], [3.092, 3.564, -7.848], [1.529, 6.225, -7.842], [0.01, 3.561, -7.835], [-4.608, 9.762, -7.292], [-1.561, 9.764, -7.292], [-3.091, 7.112, -7.268], [-3.056, 12.438, -7.254], [1.548, 4.446, -7.241], [0.017, 1.781, -7.244], [-1.539, 4.44, -7.242], [-0.012, 7.101, -7.242], [-3.066, 12.433, -5.348], [0.006, 1.778, -5.342], [-1.548, 9.768, -5.369], [-4.608, 9.763, -5.367], [-0.006, 7.105, -5.344], [-3.082, 7.111, -5.359], [1.543, 4.443, -5.339], [-1.54, 4.443, -5.341], [-1.532, 11.542, -4.735], [1.544, 0.885, -4.733], [-0.007, 8.885, -4.733], [-3.077, 8.881, -4.73], [1.536, 6.218, -4.721], [-1.545, 6.219, -4.725], [3.081, 3.552, -4.723], [0.002, 3.554, -4.723], [-1.538, 11.543, -2.832], [1.538, 0.888, -2.832], [0.0, 8.879, -2.832], [-3.076, 8.879, -2.832], [1.538, 6.215, -2.832], [-1.538, 6.215, -2.832], [3.076, 3.552, -2.832], [0.0, 3.552, -2.832], [0.0, 10.655, -2.209], [-3.076, 10.655, -2.209], [-3.076, 5.327, -2.209], [-1.538, 7.991, -2.209], [-1.538, 2.664, -2.209], [0.0, 5.327, -2.209], [0.0, 0.0, -2.209], [1.538, 2.664, -2.209], [0.0, 10.655, -0.315], [-3.076, 10.655, -0.315], [-3.076, 5.327, -0.315], [-1.538, 7.991, -0.315], [-1.538, 2.664, -0.315], [0.0, 5.327, -0.315], [0.0, 0.0, -0.315], [1.538, 2.664, -0.315], [-1.538, 11.543, 0.315], [1.538, 0.888, 0.315], [0.0, 8.879, 0.315], [-3.076, 8.879, 0.315], [1.538, 6.215, 0.315], [-1.538, 6.215, 0.315], [3.076, 3.552, 0.315], [0.0, 3.552, 0.315], [-1.538, 11.543, 2.203], [1.538, 0.888, 2.203], [0.0, 8.879, 2.203], [-3.076, 8.879, 2.203], [1.538, 6.215, 2.203], [-1.538, 6.215, 2.203], [3.076, 3.552, 2.203], [0.0, 3.552, 2.203], [-3.076, 12.431, 2.826], [0.0, 1.776, 2.826], [-1.538, 9.767, 2.826], [-4.614, 9.767, 2.826], [0.0, 7.103, 2.826], [-3.076, 7.103, 2.826], [1.538, 4.44, 2.826], [-1.538, 4.44, 2.826], [-3.075, 12.432, 4.712], [0.002, 1.779, 4.717], [-1.54, 9.762, 4.719], [-4.613, 9.765, 4.718], [-0.001, 7.1, 4.717], [-3.077, 7.099, 4.721], [1.537, 4.442, 4.716], [-1.538, 4.44, 4.721], [-1.543, 11.542, 5.346], [1.541, 0.892, 5.349], [-0.002, 8.87, 5.354], [-3.078, 8.874, 5.359], [1.538, 6.213, 5.359], [-1.536, 6.213, 5.361], [3.074, 3.557, 5.35], [0.002, 3.555, 5.364], [3.081, 3.562, 7.219], [-4.606, 11.542, 7.221], [-1.55, 11.532, 7.222], [1.541, 6.22, 7.235], [0.007, 3.562, 7.243], [-1.536, 6.218, 7.242], [-0.009, 8.86, 7.235], [-3.089, 8.86, 7.245], [0.0, 0.013, 7.824], [-0.03, 10.629, 7.834], [1.549, 2.667, 7.864], [-3.087, 10.644, 7.862], [-1.531, 2.671, 7.873], [-3.061, 5.32, 7.865], [0.007, 5.336, 7.886], [-1.545, 7.98, 7.889], [-6.139, 10.656, 9.687], [1.596, 2.687, 9.737], [-0.069, 10.59, 9.719], [-1.537, 2.687, 9.749], [-3.066, 10.602, 9.755], [0.024, 5.358, 9.775], [-3.057, 5.336, 9.752], [-1.567, 8.001, 9.798], [-1.558, 11.59, 10.344], [-3.186, 8.802, 10.348], [-4.6, 11.535, 10.411], [0.043, 3.584, 10.423], [3.108, 3.565, 10.428], [0.032, 8.828, 10.409], [1.563, 6.228, 10.466], [-1.54, 6.222, 10.48], [0.08, 1.851, 11.763], [-3.039, 12.299, 11.939], [-4.704, 9.704, 11.932], [-1.417, 4.443, 11.988], [-0.031, 7.098, 12.022], [1.672, 4.489, 12.066], [-3.285, 7.121, 12.113], [-1.835, 9.649, 12.764], [4.438, 3.033, 13.897], [-2.831, 5.073, 14.156], [1.649, 2.505, 14.333], [0.206, 5.194, 14.435], [-1.143, 7.804, 14.612], [-3.766, 9.865, 14.756], [-1.464, 11.208, 14.892], [-1.441, 2.764, 14.782], [-3.792, 7.154, 15.81], [-0.181, 0.845, 16.515], [-1.881, 9.127, 16.868], [0.789, 6.989, 16.732], [-3.434, 11.786, 16.896], [-1.501, 5.638, 16.776], [1.131, 3.629, 16.791], [-5.042, 9.305, 17.399], [-1.506, 2.889, 17.941], [-3.941, 7.282, 18.635], [0.434, 4.803, 19.077], [3.246, 2.858, 19.193], [-0.964, 7.418, 19.05], [0.901, 1.559, 19.145], [-2.439, 10.174, 19.155], [-2.643, 5.048, 19.419], [-5.088, 9.476, 20.303]]}, "structure_relaxed_in_r2scan": {"lattice_angstrom": [[4.614, 2.664, 0.0], [-6.152, 10.655, 0.0], [-0.428, 3.967, 36.268]], "species": ["Ti", "Ti", "Ti", "Ti", "Sb", "Ti", "Ti", "Sb", "Sb", "Ti", "Ti", "Ti", "Ti", "C", "Ti", "Ti", "Ti", "Si", "Si", "Si", "Si", "Si", "Si", "Si", "Si", "C", "C", "C", "C", "C", "C", "C", "C", "Si", "Si", "Si", "Si", "Si", "Si", "Si", "Si", "C", "C", "C", "C", "C", "C", "C", "C", "Si", "Si", "Si", "Si", "Si", "Si", "Si", "Si", "C", "C", "C", "C", "C", "C", "C", "C", "Si", "Si", "Si", "Si", "Si", "Si", "Si", "Si", "C", "C", "C", "C", "C", "C", "C", "C", "Si", "Si", "Si", "Si", "Si", "Si", "Si", "Si", "C", "C", "C", "C", "C", "C", "C", "C", "Si", "Si", "Si", "Si", "Si", "Si", "Si", "Si", "C", "C", "C", "C", "C", "C", "C", "C", "Si", "Si", "Si", "Si", "Si", "Si", "Si", "Si", "C", "C", "C", "C", "C", "C", "C", "C", "Si", "Si", "Si", "Si", "Si", "Si", "Si", "Si", "C", "C", "C", "C", "C", "C", "C", "C", "Si", "Si", "Si", "Si", "Si", "Si", "Si", "Si", "C", "C", "C", "C", "C", "C", "C", "C", "Ti", "Ti", "Ti", "Ti", "Ti", "Ti", "Ti", "Sb", "Sb", "Ti", "Ti", "Sb", "Ti", "Ti", "Ti", "Ti", "Sb", "Ti", "Ti", "Ti", "Sb", "Ti", "Ti", "Ti", "Sb", "Ti", "Ti", "Ti", "Sb", "Ti", "Ti", "Ti", "Sb"], "cartesian_positions_angstrom": [[-2.663, 12.384, -15.192], [-0.119, 5.485, -15.143], [2.254, 6.627, -15.009], [-2.696, 7.551, -14.974], [-4.347, 10.013, -14.876], [-0.064, 1.785, -14.757], [-1.218, 10.179, -14.345], [1.78, 3.811, -14.234], [-1.78, 5.819, -13.01], [-0.071, 8.276, -12.922], [-3.165, 8.784, -12.487], [1.676, 1.061, -12.511], [-1.601, 11.962, -12.403], [-0.309, 10.323, -12.312], [1.501, 6.038, -12.254], [-0.07, 3.554, -12.209], [3.251, 3.648, -12.101], [-0.08, 10.572, -10.45], [-1.479, 7.952, -10.464], [-3.105, 10.696, -10.469], [1.489, 8.012, -10.393], [1.554, 2.656, -10.38], [-0.044, 5.34, -10.335], [-6.075, 10.686, -10.316], [-1.54, 2.696, -10.291], [-3.092, 8.852, -9.919], [-1.534, 11.538, -9.785], [-4.576, 11.563, -9.696], [3.1, 3.566, -9.741], [1.514, 6.238, -9.753], [-0.021, 8.876, -9.708], [-1.575, 6.214, -9.738], [0.012, 3.569, -9.73], [-3.082, 8.87, -7.946], [-1.538, 11.543, -7.89], [-0.01, 8.878, -7.851], [-1.553, 6.223, -7.864], [-4.593, 11.551, -7.838], [3.087, 3.56, -7.858], [1.53, 6.228, -7.857], [0.006, 3.561, -7.849], [-4.606, 9.759, -7.272], [-1.56, 9.765, -7.273], [-3.086, 7.115, -7.253], [-3.058, 12.44, -7.239], [1.544, 4.449, -7.244], [0.01, 1.782, -7.238], [-1.54, 4.444, -7.242], [-0.008, 7.103, -7.236], [-3.068, 12.434, -5.347], [0.004, 1.779, -5.345], [-1.55, 9.766, -5.364], [-4.609, 9.761, -5.363], [-0.004, 7.104, -5.346], [-3.08, 7.112, -5.356], [1.54, 4.444, -5.346], [-1.54, 4.443, -5.347], [-1.534, 11.541, -4.726], [1.542, 0.885, -4.726], [-0.005, 8.883, -4.728], [-3.078, 8.881, -4.72], [1.537, 6.218, -4.718], [-1.543, 6.218, -4.72], [3.078, 3.555, -4.718], [0.001, 3.555, -4.719], [-1.538, 11.543, -2.832], [1.538, 0.888, -2.832], [0.0, 8.879, -2.832], [-3.076, 8.879, -2.832], [1.538, 6.215, -2.832], [-1.538, 6.215, -2.832], [3.076, 3.552, -2.832], [0.0, 3.552, -2.832], [0.0, 10.655, -2.209], [-3.076, 10.655, -2.209], [-3.076, 5.327, -2.209], [-1.538, 7.991, -2.209], [-1.538, 2.664, -2.209], [0.0, 5.327, -2.209], [0.0, 0.0, -2.209], [1.538, 2.664, -2.209], [0.0, 10.655, -0.315], [-3.076, 10.655, -0.315], [-3.076, 5.327, -0.315], [-1.538, 7.991, -0.315], [-1.538, 2.664, -0.315], [0.0, 5.327, -0.315], [0.0, 0.0, -0.315], [1.538, 2.664, -0.315], [-1.538, 11.543, 0.315], [1.538, 0.888, 0.315], [0.0, 8.879, 0.315], [-3.076, 8.879, 0.315], [1.538, 6.215, 0.315], [-1.538, 6.215, 0.315], [3.076, 3.552, 0.315], [0.0, 3.552, 0.315], [-1.538, 11.543, 2.203], [1.538, 0.888, 2.203], [0.0, 8.879, 2.203], [-3.076, 8.879, 2.203], [1.538, 6.215, 2.203], [-1.538, 6.215, 2.203], [3.076, 3.552, 2.203], [0.0, 3.552, 2.203], [-3.076, 12.431, 2.826], [0.0, 1.776, 2.826], [-1.538, 9.767, 2.826], [-4.614, 9.767, 2.826], [0.0, 7.103, 2.826], [-3.076, 7.103, 2.826], [1.538, 4.44, 2.826], [-1.538, 4.44, 2.826], [-3.076, 12.431, 4.716], [0.0, 1.777, 4.722], [-1.54, 9.762, 4.721], [-4.614, 9.764, 4.721], [-0.0, 7.099, 4.718], [-3.078, 7.1, 4.722], [1.536, 4.44, 4.72], [-1.538, 4.439, 4.724], [-1.544, 11.542, 5.346], [1.54, 0.89, 5.349], [-0.001, 8.869, 5.35], [-3.078, 8.874, 5.356], [1.539, 6.211, 5.357], [-1.536, 6.213, 5.356], [3.072, 3.555, 5.352], [0.0, 3.552, 5.365], [3.078, 3.559, 7.234], [-4.608, 11.541, 7.233], [-1.551, 11.531, 7.23], [1.542, 6.219, 7.244], [0.005, 3.559, 7.256], [-1.535, 6.218, 7.245], [-0.008, 8.864, 7.238], [-3.088, 8.862, 7.249], [-0.001, 0.012, 7.829], [-0.029, 10.633, 7.834], [1.546, 2.664, 7.873], [-3.087, 10.642, 7.866], [-1.534, 2.668, 7.882], [-3.061, 5.32, 7.858], [0.006, 5.336, 7.886], [-1.543, 7.982, 7.881], [-6.146, 10.647, 9.699], [1.578, 2.67, 9.757], [-0.053, 10.598, 9.724], [-1.542, 2.683, 9.77], [-3.068, 10.603, 9.765], [0.014, 5.358, 9.783], [-3.065, 5.341, 9.749], [-1.565, 7.999, 9.791], [-1.556, 11.578, 10.333], [-3.163, 8.805, 10.335], [-4.61, 11.52, 10.402], [0.034, 3.582, 10.417], [3.099, 3.555, 10.417], [0.03, 8.833, 10.383], [1.552, 6.233, 10.45], [-1.547, 6.227, 10.458], [0.041, 1.842, 11.754], [-3.044, 12.35, 11.918], [-4.714, 9.694, 11.899], [-1.453, 4.437, 11.951], [-0.009, 7.088, 11.999], [1.617, 4.482, 12.002], [-3.27, 7.092, 12.092], [-1.806, 9.655, 12.752], [4.536, 3.022, 13.893], [-2.856, 5.061, 14.131], [1.727, 2.55, 14.318], [0.191, 5.199, 14.42], [-1.094, 7.8, 14.599], [-3.727, 9.884, 14.737], [-1.442, 11.213, 14.896], [-1.424, 2.75, 14.635], [-3.753, 7.163, 15.793], [-0.2, 0.883, 16.499], [-1.853, 9.124, 16.854], [0.784, 6.994, 16.718], [-3.425, 11.809, 16.878], [-1.489, 5.648, 16.79], [1.145, 3.626, 16.795], [-5.01, 9.32, 17.382], [-1.497, 2.917, 17.957], [-3.925, 7.325, 18.64], [0.44, 4.844, 19.059], [3.251, 2.886, 19.16], [-0.965, 7.441, 19.051], [0.924, 1.579, 19.117], [-2.442, 10.186, 19.131], [-2.656, 5.057, 19.424], [-5.093, 9.508, 20.268]]}}], "notes_on_the_results": {"notes": ["the search could add or remove atoms at the chemical potentials given, as if from a reservoir, and the interface energy includes what that gained; had the two crystals been their only source, with pure elements left over, the same cells would give 1.15 J/m², or less if those elements reacted in turn"]}, "run_times": ["structure search with the learned potential PET-MAD (194 atoms): 1,117 s on 16 vCPUs (AMD EPYC).", "r²SCAN relaxation in our DFT code (194 atoms): 277 s on 16 vCPUs (AMD EPYC).", "r²SCAN single point in our DFT code (194 atoms): 617 s on 16 vCPUs (AMD EPYC)."]}